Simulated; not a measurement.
{"formula": "C14H17ClN2O3", "space_group": "P-1", "property": "relaxed structure and formation energy", "method": {"name": "r²SCAN+rVV10", "program": "dft", "known_error": "On molecular and organic crystals with hydrogen in our tests, none with a Hubbard U, it put 14 formation energies 0.1 eV per atom below their measured enthalpies, and made volumes 5% too small, on average. Its competing phases and elements may have used any of our builds. Put on one zero, their energies agreed within 0.13 meV per atom in nine of ten, but about one magnetic run in fifty ended in another state."}, "notes": ["The hull is built from a list of measured and predicted phases of these elements, in the same method. Most of those were relaxed by a learned potential and then loosely by DFT, which in a few left the potential's cell as it was.", "The formation energy leaves out zero-point energy, which matters with so much hydrogen, and in our tests those of compounds rich in N–H bonds lay 0.06 to 0.19 eV per atom below their measured enthalpies.", "The cohesive energy is relative to free atoms, and not to free molecules.", "An organic compound can lie far above the hull and still keep, since its bonds change only over high barriers.", "The groups are judged by their atoms' distances, and leave out bonds to metals.", "A label such as C1 counts that element's sites, in the structure's order.", "The formation energy is relative to graphite, H₂ molecules, O₂ molecules, N₂ molecules and Cl₂ molecules.", "Our list of phases has no other structure of this formula, so none was compared.", "In a crystal of molecules, the gap in r²SCAN+rVV10 was typically 35 to 45% narrower than by G₀W₀ in our tests."], "values": {"formation_energy_eV_per_atom": -0.21, "energy_above_hull_meV_per_atom": 240, "cohesive_energy_eV_per_atom": 4.73, "band_gap_eV": 2.12, "gap_is_direct": false, "least_direct_gap_eV": 2.13, "density_g_per_cm3": 1.46, "volume_Å3_per_atom": 9.12, "magnetic_order": "none", "covalent_groups_of_non_metals_per_formula_unit": {"C14H17ClN2O3": 1}, "dimensions_of_bonding": 0, "is_polar": false, "nearest_neighbours_Å": {"H–N": 1.03, "C–H": 1.08, "C–O": 1.22, "N–N": 1.29, "C–N": 1.33, "C–C": 1.39, "C–Cl": 1.78}, "neighbours": {"C1, C3 and C14": "3 H at 1.09 Å and 1 C at 1.50 Å", "C2": "2 H at 1.09 Å (108° apart), 1 O at 1.45 Å and 1 C at 1.50 Å (O–C–C 107°)", "C4": "2 O at 1.22 and 1.34 Å (123° apart) and 1 C at 1.47 Å", "C5, C8 and C12": "1 H at 1.08 to 1.09 Å and 2 C at 1.39 Å (C–C–C 120 to 122°)", "C6 and C13": "3 C at 1.39 to 1.50 Å", "C7 and C9": "1 N at 1.33 to 1.40 Å and 2 C at 1.41 to 1.47 Å", "C10": "1 O at 1.24 Å and 2 C at 1.46 and 1.51 Å", "C11": "2 H at 1.09 Å (108° apart), 1 C at 1.51 Å and 1 Cl at 1.78 Å (C–C–Cl 112°)", "H1, H2, H3, H4, H5, H6, H7, H8, H9, H10, H11, H12, H14, H15, H16 and H17": "1 C at 1.08 to 1.09 Å", "H13": "1 N at 1.03 Å, facing 1 O at 1.73 Å (N–H···O 135°)", "O1": "2 C at 1.34 and 1.45 Å (115° apart)", "O2 and O3": "1 C at 1.22 to 1.24 Å", "N1": "1 N at 1.29 Å and 1 C at 1.33 Å (N–N–C 121°)", "N2": "1 H at 1.03 Å, 1 N at 1.29 Å and 1 C at 1.40 Å (N–N–C 123°)", "Cl": "1 C at 1.78 Å"}, "lowest_mixture_of_other_formulas": [{"formula": "C", "share_of_atoms": 0.351}, {"formula": "NH3·H2O", "space_group": "Pbca", "share_of_atoms": 0.189, "formation_energy_eV_per_atom": -0.675}, {"formula": "H2O", "space_group": "R-3", "share_of_atoms": 0.162, "formation_energy_eV_per_atom": -1.067, "structure_is_from": "the Materials Project"}, {"formula": "NH4Cl", "space_group": "P-43m", "share_of_atoms": 0.162, "formation_energy_eV_per_atom": -0.706, "structure_is_from": "the Materials Project"}, {"formula": "CH4", "space_group": "I-43m", "share_of_atoms": 0.135, "formation_energy_eV_per_atom": -0.258, "structure_is_from": "the Materials Project"}], "energy_above_that_mixture_meV_per_atom": 240}, "structure": {"cell": {"a": 6.706, "b": 9.093, "c": 11.652, "alpha": 94.34, "beta": 100.9, "gamma": 102.92}, "sites": [["C", "2i", 0.0255, 0.4757, 0.1965], ["C", "2i", 0.073, 0.6113, 0.131], ["C", "2i", 0.1565, 0.7668, 0.5242], ["C", "2i", 0.1897, 0.8765, 0.1727], ["C", "2i", 0.2063, 0.9028, 0.7241], ["C", "2i", 0.2134, 0.9119, 0.6061], ["C", "2i", 0.2589, 0.0096, 0.2636], ["C", "2i", 0.2578, 0.0307, 0.8068], ["C", "2i", 0.2771, 0.0587, 0.5734], ["C", "2i", 0.3294, 0.1632, 0.235], ["C", "2i", 0.3371, 0.1848, 0.1082], ["C", "2i", 0.3195, 0.1738, 0.7724], ["C", "2i", 0.3307, 0.1906, 0.656], ["C", "2i", 0.4001, 0.3465, 0.6211], ["H", "2i", 0.0355, 0.6266, 0.8672], ["H", "2i", 0.0663, 0.376, 0.9297], ["H", "2i", 0.0318, 0.7654, 0.4488], ["H", "2i", 0.0938, 0.5143, 0.7532], ["H", "2i", 0.1107, 0.6709, 0.5725], ["H", "2i", 0.1658, 0.4627, 0.2555], ["H", "2i", 0.1939, 0.6053, 0.0809], ["H", "2i", 0.1588, 0.791, 0.7511], ["H", "2i", 0.179, 0.1559, 0.0536], ["H", "2i", 0.2465, 0.0167, 0.897], ["H", "2i", 0.2873, 0.7512, 0.4857], ["H", "2i", 0.2888, 0.3701, 0.5473], ["H", "2i", 0.3411, 0.1944, 0.4386], ["H", "2i", 0.3604, 0.2747, 0.8363], ["H", "2i", 0.4264, 0.1123, 0.0737], ["H", "2i", 0.4205, 0.4336, 0.6946], ["H", "2i", 0.4493, 0.6376, 0.4055], ["O", "2i", 0.1483, 0.7448, 0.2174], ["O", "2i", 0.168, 0.8841, 0.0669], ["O", "2i", 0.382, 0.2736, 0.3123], ["N", "2i", 0.2467, 0.9779, 0.3717], ["N", "2i", 0.2934, 0.0852, 0.4584], ["Cl", "2i", 0.4573, 0.376, 0.0924]], "relaxed_in": "r²SCAN+rVV10", "before_relaxation": {"source": "a measured one from the Crystallography Open Database", "space_group": "P-1", "cell": {"a": 7.042, "b": 9.303, "c": 11.829, "alpha": 93.71, "beta": 100.52, "gamma": 103.75}, "sites": [["C", "2i", 0.0154, 0.4913, 0.2062], ["C", "2i", 0.0672, 0.6185, 0.1401], ["C", "2i", 0.1614, 0.7719, 0.5252], ["C", "2i", 0.1805, 0.8793, 0.1757], ["C", "2i", 0.2192, 0.907, 0.7211], ["C", "2i", 0.2212, 0.9154, 0.6052], ["C", "2i", 0.2483, 0.0109, 0.264], ["C", "2i", 0.2737, 0.0323, 0.8012], ["C", "2i", 0.2797, 0.0587, 0.5706], ["C", "2i", 0.3167, 0.1617, 0.2331], ["C", "2i", 0.3273, 0.1833, 0.1089], ["C", "2i", 0.3307, 0.1689, 0.7667], ["C", "2i", 0.3359, 0.1875, 0.6508], ["C", "2i", 0.3999, 0.34, 0.6151], ["H", "2i", 0.0333, 0.5989, 0.8459], ["H", "2i", 0.0494, 0.375, 0.9154], ["H", "2i", 0.0504, 0.7736, 0.4651], ["H", "2i", 0.0862, 0.4956, 0.7528], ["H", "2i", 0.124, 0.6894, 0.5683], ["H", "2i", 0.1319, 0.4855, 0.2605], ["H", "2i", 0.1697, 0.6063, 0.0982], ["H", "2i", 0.1799, 0.8139, 0.7462], ["H", "2i", 0.1932, 0.155, 0.0619], ["H", "2i", 0.271, 0.0225, 0.8787], ["H", "2i", 0.272, 0.7613, 0.4913], ["H", "2i", 0.2944, 0.3576, 0.5582], ["H", "2i", 0.327, 0.174, 0.438], ["H", "2i", 0.3672, 0.2524, 0.8212], ["H", "2i", 0.4019, 0.1181, 0.081], ["H", "2i", 0.4294, 0.4127, 0.6815], ["H", "2i", 0.483, 0.6525, 0.4172], ["O", "2i", 0.1395, 0.7525, 0.2216], ["O", "2i", 0.1609, 0.8853, 0.073], ["O", "2i", 0.3663, 0.2691, 0.3074], ["N", "2i", 0.2391, 0.9805, 0.3705], ["N", "2i", 0.2893, 0.0847, 0.4562], ["Cl", "2i", 0.4416, 0.3685, 0.0918]]}}, "measured": ["Measured at an unlisted temperature: a = 7.042 Å, b = 9.303 Å, c = 11.829 Å, α = 93.71°, β = 100.52° and γ = 103.75° (Alpaslan et al., Acta Crystallographica E, 2006; COD 2209412). The relaxed volume is 8.2% smaller. In the measured cell, the relaxed fractional coordinates put every atom but H within 0.22 Å of its measured place, and every H within 0.37 Å. A measured place of H is often rough, above all where it was found with X-rays, which hardly see H and put it too near the atom that it is bonded to."], "notes_on_the_results": {"notes": ["DFT reaches this structure both by itself and after a learned potential has taken the relaxation's first steps. No distortion of lower symmetry was looked for, except any that an order of spins or orbitals brings, so the crystal may be unstable against one.", "Its volume ends 8% smaller than in the measured structure from which it began. The calculation leaves out thermal and zero-point expansion.", "The strongest bonds, judged by their lengths, form separate C₁₄H₁₇O₃N₂Cl groups, and the shortest contact between those is H–H at 1.96 Å. Between atoms other than H it is C–N at 3.23 Å.", "No moments survive from a start with parallel spins.", "The band gap is indirect, from a point near k = (−0.28, 0.11, 0.39) to the zone-boundary point k = (−0.5, 0.5, 0.5). The least direct gap lies at the zone-boundary point k = (−0.5, 0.5, 0.5). Here k is in the reciprocal axes of the conventional cell."]}, "run_times": {"relaxation_and_ground_state": ["The learned potential PET-MAD, first guess at the structure, which DFT may not use (74 atoms): 1.7 min on 4 vCPUs (AMD EPYC).", "r²SCAN+rVV10 single point, 2 runs (74 atoms, 18 k-points, spin-polarised): 20 to 44 s each on 16 vCPUs (Intel Xeon).", "r²SCAN+rVV10 relaxation, 4 runs (74 atoms): from 13 s (18 k-points, 2 steps) to 80 s (18 k-points, 15 steps) on 16 vCPUs (Intel Xeon), summing to 3.2 min.", "r²SCAN+rVV10 single point with band energies, 3 runs (74 atoms, 18 k-points): from 8 s (bands at 15 k-points) to 33 s (bands at 29 k-points) on 16 vCPUs, summing to 61 s.", "Together these used 91 vCPU-minutes."]}}